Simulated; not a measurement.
{"formula": "La3Cu2Sn7", "space_group": "Cmmm", "property": "plasma frequency and Fermi velocity", "method": {"name": "r²SCAN", "program": "The DFT code and BoltzTraP2 26.3.1", "known_error": "In our tests on 28 metals, its plasma frequencies missed the measured ones by 13% in the median and were mostly too high, most of all in the magnets Fe and FeSn, at 1.7 and 2.6 times the measured."}, "notes": ["BoltzTraP2 interpolated the bands from 6154 irreducible k-points. The sums over the Fermi surface are at 300 K, without spin–orbit coupling. The plasma frequency is Drude's, unscreened. All electrons are taken to have one mean free path λ, which isn't calculated. Correlations that make electrons heavier are left out."], "structure": {"cell": {"a": 4.653, "b": 28.103, "c": 4.695}, "sites": [["La", "2a", 0, 0, 0], ["La", "4j", 0, 0.3168, 0.5], ["Cu", "4i", 0, 0.1303, 0], ["Sn", "2c", 0.5, 0, 0.5], ["Sn", "4i", 0, 0.2204, 0], ["Sn", "4i", 0, 0.4122, 0], ["Sn", "4j", 0, 0.0881, 0.5]], "relaxed_in": "r²SCAN", "starting_structure": "a calculated one from the Alexandria database"}, "values": {"plasma_frequency_eV": 3.65, "rms_fermi_velocity_1e5_m_per_s": 5.6, "resistivity_times_mean_free_path_1e-16_ohm_m2": 23.1, "lowest_plasma_frequency_eV": 2.74, "highest_plasma_frequency_eV": 4.11, "resistivity_times_mean_free_path_along_best_axis_1e-16_ohm_m2": 18.8, "resistivity_times_mean_free_path_along_worst_axis_1e-16_ohm_m2": 34.8}, "ground_state": {"method": "r²SCAN", "program": "dft", "energy_above_hull_meV_per_atom": 36, "magnetic_order": "none"}, "notes_on_the_results": {"notes": ["The plasma frequency is 4.11 eV along a, 3.96 along c and 2.74 along b, with a root mean square of 3.65. On their own k-mesh, these sums have 0.42 states per eV and atom at the Fermi level.", "The resistivity times λ is 18.8 × 10⁻¹⁶ Ω m² along a, 20.8 along c and 34.8 along b, with a harmonic mean of 23.1."]}, "run_times": {"this_property": ["r²SCAN single point with band energies, 16 runs (12 atoms, 243 k-points): from 17 s (bands at 60 k-points) to 71 s (bands at 1,230 k-points) on 16 vCPUs (AMD EPYC), summing to 12 min.", "BoltzTraP2, band interpolation and Boltzmann transport, 5 runs (12 atoms): from 3 s (8 bands, 60 irreducible k-points) to 37 s (8 bands, 2,193 irreducible k-points) on 4 vCPUs (AMD EPYC), summing to 58 s.", "BoltzTraP2, band interpolation and Boltzmann transport (12 atoms, 8 bands, 6,154 irreducible k-points): 3.2 min on 32 vCPUs (AMD EPYC).", "Together these used 5.1 vCPU-hours."]}}